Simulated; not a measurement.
{"formula": "Ba3MgIr2O9", "space_group": "P-3m1", "property": "altermagnetism and spin splitting", "method": {"name": "r²SCAN", "program": "dft", "known_error": "Its classing of a given order agreed with a second analysis for all 137 antiferromagnets in our tests, so it is as sure as the calculated order and structure."}, "notes": ["These values belong to the calculated collinear order, which may well not be the real one, and another order would have others.", "The values leave out spin–orbit coupling.", "The remaining notes are on the crystal's structure and ground state.", "Without a U, r²SCAN can turn an insulating oxide or halide with moments into a metal.", "The magnetic orders were compared without spin–orbit coupling, which is strong on Ir, and can change which is lowest.", "r²SCAN can give a metal moments that are too large, or that the real one lacks, and can choose the wrong order."], "caution": "The crystal's structure or ground state is in some doubt; see the notes after the results.", "values": {"is_altermagnet": false, "largest_spin_moment_within_a_sphere_μB": 0.78}, "structure": {"cell": {"a": 5.705, "c": 6.996}, "sites": [["Ba", "1a", 0, 0, 0], ["Ba", "2d", "1/3", "2/3", 0.3388], ["Mg", "1b", 0, 0, 0.5], ["Ir", "2d", "1/3", "2/3", 0.833], ["O", "3e", 0.5, 0, 0], ["O", "6i", 0.1726, 0.8274, 0.6748]], "relaxed_in": "r²SCAN", "starting_structure": "a calculated one from the Alexandria database"}, "ground_state": {"method": "r²SCAN", "program": "dft", "energy_above_hull_meV_per_atom": 9, "magnetic_order": "antiferromagnetic"}, "notes_on_the_results": {"notes": ["In the calculated order, spins are parallel out to 4.04 Å, and opposed in 1/3 of the Ir–Ir pairs at 5.71 Å and in 2/5 at 6.99 Å. The real crystal's pattern can be another.", "It isn't an altermagnet, since a translation takes one spin's atoms to the other's, which makes the two spins' bands the same at every k-point. None of the orders that were searched is one.", "The remaining notes are on the crystal's structure and ground state.", "The Ir ions lie on a symmetry axis and, by a rough count from the net moment, may have their d level partly filled, and no run started from a Jahn–Teller distortion that alternates from ion to ion. So r²SCAN could have missed a gap that needs such a distortion, or an order of the orbitals or charges.", "Spin–orbit coupling takes the ground state's density of states at the Fermi level from 0.17 to 0.23 per eV per atom.", "By the formula's charges, its Ir has four 5d electrons, and in an octahedron spin–orbit coupling usually leaves such an ion with no moment (J = 0). So the real crystal may well have no moments on Ir, and no order of them. In our tests K₂OsBr₆ and Ba₂YIrO₆ kept their moments even with the coupling, though both are really non-magnetic (Warzanowski et al., doi:10.1103/PhysRevB.108.125120, 2023; and Hammerath et al., arXiv:1707.06027, 2017)."]}}